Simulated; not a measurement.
{"formula": "SrFeF5", "space_group": "Immm", "property": "effective masses", "method": {"name": "r²SCAN+U without spin–orbit coupling or phonons, as the bare bands' conductivity masses, averaged over each edge's carriers at 300 K", "program": "The DFT code and BoltzTraP2 26.3.1"}, "notes": ["A carrier's mass is the harmonic mean over directions.", "The distance to the next band is the least at one k-point, among the states within 0.1 eV of the edge.", "The moments are held in their order, which a real crystal may have lost at 300 K. Another order, even of nearly the same energy, can halve or double a heavy mass.", "Values are capped at 50 mₑ. A heavier mass is only rough, and the interpolation's noise can make it far too light.", "These masses can depend strongly on the U, and with the same U two codes differed by a quarter in one of our tests. Real carriers in such a crystal may hop as small polarons, which are left out.", "The remaining notes are on the crystal's structure and ground state.", "In our tests on five chlorides and bromides, the gap in r²SCAN with a U was up to 1.5 eV too narrow. We have tested no fluoride, whose gap may be several eV too narrow.", "r²SCAN+U can choose the wrong magnetic order, or give one to a crystal that really has none."], "caution": "Some of these results are doubtful; see the notes after them.", "structure": {"cell": {"a": 3.977, "b": 6.771, "c": 8.512}, "sites": [["Sr", "2a", 0, 0, 0], ["Fe", "2c", 0.5, 0.5, 0], ["F", "2d", 0.5, 0, 0.5], ["F", "4h", 0, 0.2882, 0.5], ["F", "4i", 0, 0, 0.2782]], "relaxed_in": "r²SCAN+U (U = 2.5 eV on Fe)", "starting_structure": "a calculated one from the Open Quantum Materials Database"}, "values": {"electron_mass_mₑ": "over 50", "electron_masses_by_direction_mₑ": {"along b": "over 50", "along a": "over 50", "along c": "over 50"}, "electron_density_of_states_mass_mₑ": 38, "effective_density_of_conduction_states_at_300_K_per_cm3": 5.8e+21, "distance_to_the_next_conduction_band_of_its_spin_eV": 0.11, "hole_mass_mₑ": 2.5, "hole_masses_by_direction_mₑ": {"along c": 0.9, "along a": 15, "along b": 21}, "hole_density_of_states_mass_mₑ": 10, "effective_density_of_valence_states_at_300_K_per_cm3": 8.3e+20, "distance_to_the_next_valence_band_of_its_spin_eV": 0.7}, "ground_state": {"method": "r²SCAN+U", "program": "dft", "energy_above_hull_meV_per_atom": 45, "magnetic_order": "antiferromagnetic"}, "notes_on_the_results": {"notes": ["Electrons: 68 mₑ along b, 120 along a and 14000 along c, with a harmonic mean of 130. Their density-of-states mass, with all bands and valleys, is 37.5 mₑ. At the edge's own wavevector, the next band of its spin lies 0.14 eV higher. Among the states within 0.1 eV of the edge, that vertical distance falls to about 0.11 eV.", "The magnetic cell is twice as large as the crystal's primitive cell. That folds the bands, so the next band can be the same one, brought from another wavevector.", "The remaining notes are on the crystal's structure and ground state.", "The crystal's relaxation began in space group C2/m with 7 atoms in the primitive cell, and ended within 0.03 Å of the higher symmetry of space group Immm.", "The crystal lies 45 meV per atom above another structure of this formula, a measured one (COD 1525539) in space group P2_1/c."], "on_the_method": {"known_error": "We have no test on magnets or on bands as narrow as its electrons', whose masses depend strongly on the functional and the U, and whose real carriers often hop as small polarons."}}, "run_times": {"this_property": ["r²SCAN+U single point with band energies, 6 runs (14 atoms, 225 k-points, spin-polarised): from 27 s (bands at 2 k-points) to 2.5 min (bands at 320 k-points) on 16 vCPUs (Intel Xeon), summing to 5.8 min.", "BoltzTraP2, band interpolation and Boltzmann transport (14 atoms, 8 bands, 649 irreducible k-points): 16 s on 4 vCPUs (AMD EPYC).", "Together these used 93 vCPU-minutes."]}}